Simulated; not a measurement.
{"formula": "HgSnCl2", "space_group": "R-3m", "property": "effective masses", "method": {"name": "r²SCAN+rVV10 without spin–orbit coupling or phonons, as the bare bands' conductivity masses, averaged over each edge's carriers at 300 K", "program": "The DFT code and BoltzTraP2 26.3.1", "known_error": "In our tests against HSE06 with spin–orbit coupling, r²SCAN's mean masses were 8% off for the electrons of 12 semiconductors and 13% off for the holes of nine, which were mostly too light."}, "notes": ["A carrier's mass is the harmonic mean over directions.", "The distance to the next band is the least at one k-point, among the states within 0.1 eV of the edge.", "Spin–orbit coupling on its heavy atoms can change the masses markedly.", "Coordinates of k are in the reciprocal axes of the conventional cell.", "The remaining notes are on the crystal's structure and ground state.", "The gap of a halide in r²SCAN+rVV10 is typically 25 to 35% too narrow, by our tests."], "structure": {"cell": {"a": 4.148, "c": 26.133}, "sites": [["Hg", "3a", 0, 0, 0], ["Sn", "3b", 0, 0, 0.5], ["Cl", "6c", 0, 0, 0.2257]], "relaxed_in": "r²SCAN+rVV10", "starting_structure": "a calculated one from the Alexandria database"}, "values": {"electron_mass_mₑ": 0.47, "electron_masses_by_direction_mₑ": {"in the ab plane": 0.39, "along c": 0.77}, "electron_density_of_states_mass_mₑ": 0.47, "effective_density_of_conduction_states_at_300_K_per_cm3": 8.2e+18, "conduction_bottom_at": "Γ", "distance_to_the_next_conduction_band_eV": 1.82, "hole_mass_mₑ": 0.67, "hole_masses_by_direction_mₑ": {"in the ab plane": 0.61, "along c": 0.82}, "hole_density_of_states_mass_mₑ": 1.8, "effective_density_of_valence_states_at_300_K_per_cm3": 6e+19, "valence_top_at": "zone-boundary point k = (0, 0.5, 1)", "distance_to_the_next_valence_band_eV": 1.38}, "ground_state": {"method": "r²SCAN+rVV10", "program": "dft", "energy_above_hull_meV_per_atom": 173, "magnetic_order": "none"}, "run_times": {"this_property": ["r²SCAN+rVV10 single point with band energies, 4 runs (4 atoms, 100 k-points): from 10 s (bands at 50 k-points) to 25 s (bands at 198 k-points) on 4 vCPUs (Intel Xeon), summing to 69 s.", "r²SCAN+rVV10 single point with band energies, 2 runs (4 atoms, 100 k-points, bands at 320 k-points): 7 to 12 s each on 16 vCPUs.", "BoltzTraP2, band interpolation and Boltzmann transport (4 atoms, 2 bands, 662 irreducible k-points): 28 s on 4 vCPUs (AMD EPYC).", "Together these used 12 vCPU-minutes."]}}